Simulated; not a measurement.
{"subject": "Segregation of Ti in place of Si to the coincidence interface of Si-terminated CoSi2(111) with Ti(0001)", "series": ["Guests in place of Si at the coincidence interface of Si-terminated CoSi2(111) with Ti(0001), in which the guest changes", "Ti in place of Si at the interfaces of CoSi2 (fluorite), in which the other material or the faces that meet changes"], "method": "Plane-wave PAW r²SCAN, at a cutoff of 510 eV, with no spin–orbit coupling, zero-point energy or entropy. The periodic cell has 153 sites and one guest for every 0.86 nm² of the interface, 9.9 Å from its images. Its size is fixed, and its second interface, whose atoms are held, is 15.2 Å away across the CoSi2. The learned potential PET-MAD proposed forms at the interface from 46 starts. r²SCAN relaxed 6 of those forms, mostly the likeliest to be lowest. The perfect crystal, in a cell of 96 sites, was searched likewise. Throughout, the perfect crystal included, the guest replaces one Si atom. It may prefer another sort of site, which isn't compared here. A guest beside a vacancy wasn't tried, and a large one may lie lower there. Nor was it tried on the sites of the Ti or inside that, where it may lie lower. Relaxations ran to 0.015 eV/Å, looser than the program's default, on 4 k-points with a Gaussian smearing of 0.25 eV. Each energy is a single point on 30 k-points, at a smearing of 0.15 eV, with a search for lower electronic states, extrapolated to no smearing. In those the program solves a few k-points and interpolates to the rest, which isn't its default, and the search's trials take a coarser mesh. The other cells' meshes are about as dense. The other methods are such single points on r²SCAN's lowest structures, scaled to their own volume of CoSi2: PBEsol (390 eV, lengths × 0.9993) and RPBE (390 eV, lengths × 1.0144). Neighbours are an element's atoms up to 1.25 times as far as its nearest. A Bader charge is left out where the program warned that the basins are ill-defined. A segregation energy is a form's energy less that of the guest's lowest form in the perfect crystal, so a negative one means that the interface binds it. Whether the guest would dissolve or precipitate isn't tested.", "known_errors": "In our tests on 6 cases at interfaces, twice the area moved the lowest segregation energy by 0.04 eV on average (8% of the mean size, and at most 0.11 eV), and the change in the work of separation by 0.07 eV on average (8% of the mean size, and at most 0.18 eV). Harder searches on other potentials found a form over 0.05 eV lower, in the bulk or at the interface, in none of 20 random cases, and on the faces in 4 of 20. None of those tests had a compound wire or SiO2. ", "lab_check": "Too few measurements could be compared to pass or fail our segregation energies at interfaces. Against the only one, a loosely measured enthalpy at Al's interface with Al₂O₃, r²SCAN bound the guest too weakly, by 57% of the measured size.", "clean_interface": {"method": "r²SCAN", "surface_cells_of_wire_and_partner": [7, 12], "angle_between_their_shortest_lattice_vectors_deg": 10.9, "wire_strain_percent": 0, "partner_principal_strains_percent": [-2.2, -2.2], "wire_thickness_A": 15.2, "partner_thickness_A": 9.3, "wire_atoms_in_a_full_layer": 21, "wire_atoms_added_at_the_interface": 0, "wires_outer_layers": [{"atoms": 21, "spacing_from_the_partners_first_layer_A": 2.54}], "pairs_across_the_interface": {"Co-Ti": {"shortest_A": 2.64, "within_3.43_A": {"pairs_per_nm2": 22.2, "mean_A": 2.83}}, "Si-Ti": {"shortest_A": 2.46, "within_3.25_A": {"pairs_per_nm2": 37.4, "mean_A": 2.69}}}, "a_layer_of_the_wire": "It has 3 planes, over which its values are means. The outermost plane is 1.81 Å from the partner's first layer.", "work_of_separation_J_m2": 4.07, "work_of_parting_one_layer_within_the_wire_J_m2": 3.36, "partner": "Every layer of it has distorted, by 0.51 to 0.93 Å.", "doubts": ["Some of these results are doubtful; see the notes after them."], "found_by": "learned potentials' searches over translations and the number of the wire's formula units, with the lowest forms relaxed in r²SCAN. The orientation and termination were chosen, and the interface was kept sharp.", "notes_on_the_results": {"doubts": ["It has an electronic state 0.18 eV a cell below the one in which it was relaxed."]}}, "doubts": ["Some of these results are doubtful; see the notes after them."], "in_the_perfect_crystal": [{"form": "in place of Si", "r²SCAN": {"site_without_the_guest": {"neighbours": "4 Co at a mean 2.30 Å and 6 Si at a mean 2.66 Å", "Voronoi_volume_A3": 13.5}, "guest_to_neighbours_A": {"Co": [2.34, 2.35, 2.35, 2.35], "Si": [2.69, 2.69, 2.69, 2.69, 2.69, 2.69]}, "guest_Voronoi_volume_A3": 14.1, "largest_move_of_the_host_A": 0.05, "guest_Bader_charge_e": 1.43}}], "at_the_interface": [{"form": "in place of Si, 2.4 Å from the plane (the roomiest site)", "such_places_per_nm2": 3.5, "r²SCAN": {"site_without_the_guest": {"neighbours": "4 Co at a mean 2.34 Å and 6 Si at a mean 2.60 Å", "Voronoi_volume_A3": 13.2}, "guest_to_neighbours_A": {"Co": [2.35, 2.36, 2.37, 2.45], "Si": [2.58, 2.61, 2.63, 2.68, 2.7, 2.72]}, "guest_Voronoi_volume_A3": 13.9, "largest_move_of_the_host_A": 0.61, "guest_Bader_charge_e": 1.43}}, {"form": "in place of Si, 2.4 Å from the plane", "such_places_per_nm2": 3.5, "r²SCAN": {"site_without_the_guest": {"neighbours": "4 Co at a mean 2.30 Å, 6 Si at a mean 2.67 Å and 1 Ti at a mean 2.76 Å", "Voronoi_volume_A3": 12.9}, "guest_to_neighbours_A": {"Co": [2.32, 2.34, 2.37, 2.37], "Si": [2.65, 2.67, 2.67, 2.68, 2.68, 2.74], "Ti": [2.95]}, "guest_Voronoi_volume_A3": 13.5, "largest_move_of_the_host_A": 0.61, "guest_Bader_charge_e": 1.4, "segregation_energy_eV": -0.21}}, {"form": "in place of Si, 2.4 Å from the plane", "such_places_per_nm2": 1.17, "r²SCAN": {"site_without_the_guest": {"neighbours": "4 Co at a mean 2.31 Å, 6 Si at a mean 2.66 Å and 1 Ti at a mean 2.87 Å", "Voronoi_volume_A3": 13.0}, "guest_to_neighbours_A": {"Co": [2.33, 2.36, 2.36, 2.37], "Si": [2.67, 2.67, 2.67, 2.7, 2.7, 2.7], "Ti": [2.9]}, "guest_Voronoi_volume_A3": 13.6, "largest_move_of_the_host_A": 0.07, "segregation_energy_eV": -0.12}}, {"form": "off its site, 2.9 Å from the plane, with one Si site left empty 2.0 Å away", "such_places_per_nm2": 3.5, "r²SCAN": {"site_without_the_guest": {"neighbours": "3 Co at a mean 2.27 Å, 4 Ti at a mean 2.67 Å and 3 Si at a mean 2.66 Å", "Voronoi_volume_A3": 12.9}, "guest_off_that_site_A": 2.03, "guest_to_neighbours_A": {"Si": [2.4, 2.42, 2.43, 2.54, 2.54, 2.55, 2.66], "Co": [2.46, 2.56, 2.61, 2.75, 2.75, 2.77], "Ti": [3.31, 3.63, 3.81]}, "guest_Voronoi_volume_A3": 11.9, "largest_move_of_the_host_A": 1.01, "guest_Bader_charge_e": 1.32, "segregation_energy_eV": 0.43}}, {"form": "off its site, 3.0 Å from the plane, with one Si site (the tightest) left empty 2.1 Å away", "such_places_per_nm2": 1.17, "r²SCAN": {"site_without_the_guest": {"neighbours": "3 Co at a mean 2.28 Å, 4 Ti at a mean 2.64 Å and 3 Si at a mean 2.67 Å", "Voronoi_volume_A3": 12.6}, "guest_off_that_site_A": 2.11, "guest_to_neighbours_A": {"Si": [2.43, 2.43, 2.45, 2.52, 2.54, 2.55, 2.63], "Co": [2.5, 2.54, 2.56, 2.71, 2.74, 2.78], "Ti": [3.07, 3.71]}, "guest_Voronoi_volume_A3": 11.8, "largest_move_of_the_host_A": 1.13, "guest_Bader_charge_e": 1.32, "segregation_energy_eV": 0.86}}, {"form": "in place of Si, 0.9 Å from the plane", "such_places_per_nm2": 3.5, "r²SCAN": {"site_without_the_guest": {"neighbours": "3 Co at a mean 2.27 Å, 4 Ti at a mean 2.69 Å and 3 Si at a mean 2.64 Å", "Voronoi_volume_A3": 13.2}, "guest_to_neighbours_A": {"Co": [2.26, 2.33, 2.41], "Si": [2.66, 2.69, 2.81], "Ti": [2.77, 2.78, 2.83, 2.88]}, "guest_Voronoi_volume_A3": 14.6, "largest_move_of_the_host_A": 0.55, "segregation_energy_eV": 1.31}}], "cohesion": {"method": "The cell is parted between its two materials by 13 Å of vacuum, with a dipole correction, and relaxed. The change in the work of separation is the guest's energy on the faces less that in its lowest form at the interface (Rice and Wang's measure), so a positive one strengthens it and a negative one embrittles it. This is ideal brittle parting, with no plasticity, and it matters only as far as the guest gathers there. r²SCAN relaxed 4 of the potential's forms on the faces. The two materials stay joined at the cell's second interface.", "lab_check": "This sort missed its lab check, of the sign of a guest's effect on adhesion. With the guest in the lowest form that counted on either face, r²SCAN (in some cases r²SCAN+rVV10) had the right sign in 12 of 13 cases where it lowers a measured adhesion, and in 6 of 11 where it raises one (3 of 11 before we found values on oxides' faces unsound, and stopped counting them). With the guest kept on the wire's face those were 9 of 13 and 9 of 11. Most of the measurements are loose, and a bare face can be far more reactive than a real one.", "doubts": ["Some of these results are doubtful; see the notes after them."], "with_the_guest_on_the_face_of_the_wire": {"form": "in place of Si, 2.9 Å beneath the outermost plane of the face of CoSi2", "r²SCAN": {"site_without_the_guest": {"neighbours": "4 Co at a mean 2.31 Å and 6 Si at a mean 2.65 Å", "Voronoi_volume_A3": 13.5}, "guest_to_neighbours_A": {"Co": [2.33, 2.36, 2.36, 2.36], "Si": [2.67, 2.67, 2.67, 2.71, 2.71, 2.71]}, "guest_Voronoi_volume_A3": 14.1, "largest_move_of_the_host_A": 0.11, "guest_Bader_charge_e": 1.43, "change_in_work_function_eV": -0.01, "segregation_energy_eV": -0.27}}, "with_the_guest_on_the_face_of_the_other_material": "No form there counted, so there's no value, though that parting may be the easier one.", "notes_on_the_results": {"doubts": ["In r²SCAN, PBEsol and RPBE, on the faces, the cell without the guest is magnetic, and the guest can change its moments.", "The clean CoSi2 parts more easily within itself, so this isn't where the joint would break, and its own atoms may also gain by staying on the other face."]}}, "structure": {"about": "The lowest form at the interface, relaxed in r²SCAN, in Å, from the guest outwards. The interface is normal to z.", "cell": [[9.396, 3.255, 0.0], [-7.517, 6.51, 0.0], [0.0, 0.0, 24.549]], "atoms": "Ti 0.00 0.00 0.00; Co 0.00 -0.02 -2.35; Co -0.02 2.24 0.72; Co -1.95 -1.08 0.82; Co 1.98 -1.15 0.88; Si 0.02 -2.07 1.55; Si 1.85 1.12 1.46; Si -1.88 1.18 1.41; Si 1.89 -1.11 -1.53; Si -1.91 -1.10 -1.57; Si -0.02 2.18 -1.63; Ti 1.15 -0.53 3.45; Ti -1.48 -0.53 3.34; Si -1.91 -3.21 -0.09; Si 1.86 -3.24 -0.08; Si 3.75 -0.02 -0.09; Si 1.85 3.28 -0.11; Si -1.93 3.25 -0.10; Si 1.86 1.09 -3.13; Si -3.80 -0.04 -0.12; Si -0.02 -2.18 -3.12; Si -1.89 1.07 -3.13; Ti 0.04 2.10 3.28; Co -0.04 -4.23 0.81; Co 3.73 2.13 0.77; Co 3.74 0.00 -2.35; Co 1.87 -3.27 -2.35; Co 1.86 3.28 -2.36; Co -1.93 3.25 -2.35; Co -1.90 -3.27 -2.36; Co -3.78 -0.01 -2.36; Co -3.87 2.09 0.80; Si 0.01 4.37 1.35; Si -0.02 -4.31 -1.55; Si 3.73 2.16 -1.57; Ti 3.71 -0.21 2.70; Si -3.80 2.14 -1.55; Si -3.80 -2.17 1.51; Ti -1.82 -3.23 2.80; Si -0.02 -0.02 -4.67; Ti -3.91 0.21 2.58; Ti 1.90 -3.35 2.81; Si 3.90 -2.36 1.50; Ti -2.81 2.39 3.57; Ti 3.12 2.28 3.44; Si 3.73 -2.17 -3.12; Si -0.03 4.33 -3.13; Si -3.78 -2.18 -3.13; Ti -0.41 0.60 5.64; Co 5.64 -1.07 0.77; Co 1.86 1.08 -5.43; Co -0.02 -2.19 -5.41; Co -1.90 1.07 -5.43; Ti 0.48 -2.63 5.21; Si 5.62 -1.09 -1.57; Si 3.74 -0.01 -4.66; Si 1.86 3.25 -4.66; Si 1.86 -3.27 -4.65; Si -1.91 3.24 -4.66; Si -3.78 -0.02 -4.66; Si -1.90 -3.28 -4.66; Si -5.87 1.02 1.40; Ti -3.97 -2.00 4.26; Ti 2.81 0.03 5.49; Ti -3.14 0.61 5.52; Ti 1.71 2.49 5.62; Ti -1.98 -1.65 5.93; Ti -1.01 3.23 5.60; Si 1.85 -1.10 -6.19; Si -5.65 1.08 -3.13; Si -1.90 -1.10 -6.18; Si -0.02 2.15 -6.22; Ti 3.21 -2.61 5.31; Co 3.73 -2.18 -5.42; Co -0.03 4.32 -5.43; Co -3.78 -2.19 -5.43; Ti 5.90 -1.87 3.33; Ti -1.53 -4.29 5.52; Si 3.74 2.16 -6.19; Si -3.78 2.16 -6.19; Si -0.02 -4.36 -6.19; Ti 0.97 -0.74 7.50; Ti -5.64 1.43 5.23; Co -5.65 1.07 -5.43; Ti 5.31 -0.87 5.89; Si 1.85 1.07 -7.73; Si -0.01 -2.20 -7.71; Si -1.89 1.07 -7.73; Ti -4.80 -1.46 6.52; Ti -0.03 2.19 7.96; Si 5.61 -1.10 -6.18; Ti -1.94 -0.02 8.22; Ti -2.90 2.63 7.52; Ti -0.91 -2.65 8.07; Ti -7.75 1.17 3.41; Ti 1.81 -3.35 7.72; Co -1.88 -1.12 -8.48; Co 1.85 -1.11 -8.49; Ti 2.63 1.53 8.22; Co -0.02 2.15 -8.56; Si 3.72 -2.20 -7.71; Si -0.02 4.31 -7.73; Si -3.78 -2.19 -7.72; Ti 3.74 -1.22 8.01; Si -0.02 -0.04 -9.30; Ti -4.89 0.49 8.07; Co 3.73 2.17 -8.48; Co -3.78 2.15 -8.49; Co -0.02 -4.37 -8.49; Si -5.66 1.07 -7.72; Si 3.72 -0.01 -9.25; Si -3.76 -0.02 -9.25; Si -1.91 -3.30 -9.25; Si 1.87 3.24 -9.29; Si -1.91 3.23 -9.30; Si 1.86 -3.28 -9.29; Ti -3.76 -2.20 9.06; Co 5.60 -1.12 -8.48; Ti 0.15 0.61 10.21; Ti 0.95 -1.94 10.06; Ti 6.52 -1.68 8.27; Ti -1.44 2.76 10.21; Ti 1.22 3.06 10.21; Ti -7.58 1.09 7.57; Ti 2.99 -0.26 10.41; Si -1.86 -1.16 -10.72; Si 1.86 -1.10 -10.75; Si -0.02 2.14 -10.82; Ti -3.60 0.73 10.41; Ti 3.47 -3.17 10.06; Ti -1.33 -3.82 10.41; Ti -1.91 -1.20 11.01; Si 3.76 2.20 -10.72; Si -3.77 2.14 -10.75; Si -0.03 -4.38 -10.75; Co -0.01 -0.12 -11.67; Ti 3.81 2.18 11.01; Ti -6.37 1.77 10.06; Si 5.55 -1.12 -10.72; Co -3.68 -0.06 -11.57; Co 3.71 0.07 -11.57; Co -1.98 -3.36 -11.57; Co 1.86 -3.28 -11.66; Co 1.93 3.28 -11.67; Co -1.99 3.26 -11.67; Ti 5.54 -1.06 11.01; Si -0.07 -2.35 -12.20; Si 1.79 1.11 -12.26; Si -1.82 1.09 -12.26; Si 3.63 -2.08 -12.20; Si -3.78 -2.20 -12.17; Si -0.03 4.23 -12.26; Si -5.51 1.09 -12.20"}, "notes_on_the_results": {"doubts": ["In r²SCAN, at the interface, the cell without the guest is magnetic, which may be an artefact."]}, "run_times": ["relaxations with the learned potential PET-MAD, which propose the guest's sites, 3 runs (96 to 153 atoms): 52 to 410 s each on 16 vCPUs (AMD EPYC).", "r²SCAN relaxation, 15 runs (96 to 153 atoms): 70 to 2,759 s each on 8 vCPUs (AMD EPYC, AMD EPYC 9755, Intel Xeon).", "r²SCAN single point, with a search for lower electronic states, in the DFT code, 2 runs (96 atoms): 477 to 565 s each on 8 vCPUs (AMD EPYC).", "PBEsol stresses of the perfect crystal, for its lattice, in the DFT code (3 atoms): 6 s on 16 vCPUs (AMD EPYC).", "PBEsol single point, with a search for lower electronic states, in the DFT code, 2 runs (96 atoms): 176 to 286 s each on 8 vCPUs (AMD EPYC, Intel Xeon).", "RPBE stresses of the perfect crystal, for its lattice, in the DFT code (3 atoms): 6 s on 16 vCPUs (AMD EPYC).", "RPBE single point, with a search for lower electronic states, in the DFT code, 2 runs (96 atoms): 163 to 330 s each on 8 vCPUs (AMD EPYC, Intel Xeon).", "r²SCAN single point, with a search for lower electronic states, in the DFT code (153 atoms): 7,226 s on 16 vCPUs (AMD EPYC).", "r²SCAN single point, with a search for lower electronic states, in the DFT code, 5 runs (153 atoms): 690 to 3,234 s each on 32 vCPUs (AMD EPYC, Intel Xeon).", "r²SCAN single point, with a search for lower electronic states, in the DFT code, 4 runs (153 atoms): 64 to 356 s each on one H100.", "PBEsol single point, with a search for lower electronic states, in the DFT code, 3 runs (153 atoms): 21 to 40 s each on one H100.", "PBEsol single point, with a search for lower electronic states, in the DFT code, 2 runs (153 atoms): 17 to 31 s each on one H200.", "RPBE single point, with a search for lower electronic states, in the DFT code, 3 runs (153 atoms): 34 to 38 s each on one H100.", "RPBE single point, with a search for lower electronic states, in the DFT code, 2 runs (153 atoms): 24 to 29 s each on one H200.", "r²SCAN relaxation (153 atoms): 25 s on one H200.", "r²SCAN relaxation, 5 runs (153 atoms): 36 to 43 s each on one H100.", "r²SCAN single point, with a search for lower electronic states, in the DFT code (153 atoms): 63 s on one H200."]}